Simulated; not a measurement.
{"formula": "Ba3NiNb2O9", "space_group": "P-3m1", "property": "electronic permittivity and Born charges", "method": {"name": "HSE06 perturbation theory, with the ions held, on the structure from r²SCAN+U (U = 2.4 eV on Ni), in its magnetic order and averaged over that order's domains", "program": "dft", "known_error": "In our tests of HSE06 on 15 magnetic insulators, beside four in which it gave no value or didn't finish, the electronic permittivity was typically 6% from the measured one, and no crystal's mean error was much over 10%, except in two compounds of Eu, whose values were 20 and 51% too high."}, "notes": ["The indices and the reflectance, at normal incidence, hold well below the gap and above the vibrations, and the polarisability is by Clausius and Mossotti's relation. A single permittivity is a mean over directions, and the single index and the reflectance follow from the mean electronic permittivity. The principal indices are listed lowest first, and the birefringence is their spread.", "Tensors have x along a and y in the plane of a and b, and a Born tensor is that of the atom at its site's listed position, with a row for each direction of the field. An element's sites are numbered in the structure's order.", "The structure's stability wasn't tested in HSE06.", "The remaining notes are on the crystal's structure and ground state.", "In our tests on oxides of divalent Mn or Ni, the gap in r²SCAN with a U was mostly too narrow, by up to 1.8 eV.", "r²SCAN+U can choose the wrong magnetic order, or give one to a crystal that really has none."], "caution": "Some of these results are doubtful; see the notes after them.", "values": {"electronic_permittivity": 4.58, "refractive_index": 2.14, "principal_refractive_indices": [2.126, 2.148, 2.148], "birefringence": 0.022, "reflectance_below_the_gap": 0.132, "electronic_polarisability_Å3_per_formula_unit": 26.5, "electronic_permittivity_tensor": [[4.62, 0, 0], [0, 4.62, 0], [0, 0, 4.52]], "born_charges_e": [{"site": "Ba1", "mean": 2.76, "tensor": [[3.0, 0, 0], [0, 3.0, 0], [0, 0, 2.27]]}, {"site": "Ba2", "mean": 2.79, "tensor": [[2.68, 0, 0], [0, 2.68, 0], [0, 0, 3.02]]}, {"site": "Ni", "mean": 2.67, "tensor": [[2.65, 0, 0], [0, 2.65, 0], [0, 0, 2.72]]}, {"site": "Nb", "mean": 6.85, "tensor": [[7.0, 0, 0], [0, 7.0, 0], [0, 0, 6.54]]}, {"site": "O1", "mean": -3.02, "tensor": [[-1.89, 0, 0], [0, -4.19, -1.73], [0, -1.53, -2.99]]}, {"site": "O2", "mean": -2.61, "tensor": [[-3.03, 0.67, -0.84], [0.67, -2.26, 0.48], [-0.87, 0.5, -2.52]]}]}, "structure": {"cell": {"a": 5.767, "c": 7.084}, "sites": [["Ba", "1a", 0, 0, 0], ["Ba", "2d", "1/3", "2/3", 0.3356], ["Ni", "1b", 0, 0, 0.5], ["Nb", "2d", "1/3", "2/3", 0.8214], ["O", "3e", 0.5, 0, 0], ["O", "6i", 0.1714, 0.8286, 0.6741]], "relaxed_in": "r²SCAN+U (U = 2.4 eV on Ni)", "starting_structure": "a calculated one from the Open Quantum Materials Database"}, "ground_state": {"method": "r²SCAN+U", "program": "dft", "energy_above_hull_meV_per_atom": 0, "magnetic_order": "antiferromagnetic"}, "notes_on_the_results": {"notes": ["The field's k-mesh was a little too coarse. So HSE06's response is corrected by half of the change that PBEsol+U shows from that mesh to a converged one, since HSE06's electronic permittivity changed by about that share in our tests. Uncorrected, the mean electronic permittivity is 4.54."]}, "run_times": {"this_property": ["HSE06 single point (30 atoms, 9 k-points, spin-polarised): 3.8 min on 16 vCPUs (Intel Xeon).", "HSE06 DFPT permittivity and Born charges with their ground state (30 atoms, 9 k-points, spin-polarised): 13 min on 32 vCPUs (AMD EPYC).", "PBEsol+U single point (30 atoms, 24 k-points, spin-polarised): 17 s on 4 vCPUs (AMD EPYC).", "PBEsol+U single point (30 atoms, 108 k-points, spin-polarised): 28 s on 16 vCPUs (AMD EPYC).", "PBEsol+U single point with band energies, 3 runs (30 atoms, 108 k-points, spin-polarised): from 38 s (bands at 46 k-points) to 90 s (bands at 20 k-points) on 16 vCPUs, summing to 2.9 min.", "PBEsol+U DFPT permittivity and Born charges with their ground state, 2 runs (30 atoms, spin-polarised): 61 s (9 k-points) and 3.5 min (24 k-points, 96-point k-mesh for the field's response in a reduced basis) on 16 vCPUs (AMD EPYC).", "Together these used 9.9 vCPU-hours."]}}